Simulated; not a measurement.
{"formula": "Y2MnCo", "space_group": "Amm2", "property": "magnetocrystalline anisotropy and orbital moments", "method": {"name": "r²SCAN with spin–orbit coupling, in the projected form, by second variation, summed by tetrahedra", "program": "dft", "known_error": "On 20 ferromagnetic metals in our tests, given their measured structures and orders, it had the measured easy direction for 16 and the anisotropy constant within a factor of two for 10, but another order can reverse its sign. r²SCAN has no unique form for spins that can tilt. On 60 random magnets with small cells, in the DFT code but with smearing, older PAW data and coarser k-meshes, the spin–orbit part in its multicollinear form, which we trust less, differed from the projected form's by a median of 21%, and had the other sign for 6. In the projected form, second variation came within 10% of self-consistent runs for 56 of the 58 of those that had both."}, "notes": ["These values belong to the calculated collinear order, which may well not be the real one, and another order would have others.", "In the calculated order, spins are parallel out to 4.88 Å, and opposed in all of the Co–Mn pairs at 4.94 Å and in none of the Co–Co pairs at 5.65 Å. The real crystal's pattern can be another.", "The anisotropy is for 0 K, and includes the dipolar energy. We haven't tested the orbital moments against measurements.", "An element's sites are numbered as they come in the structure.", "The remaining notes are on the crystal's structure and ground state.", "r²SCAN puts the magnetic metals Cr, Fe and Co too low in energy beside many of their compounds, so one that has been made can seem unstable, most of all where that element is among its competing phases.", "r²SCAN can give a metal moments that are too large, or that the real one lacks, and can choose the wrong order."], "structure": {"cell": {"a": 3.726, "b": 4.248, "c": 11.171}, "sites": [["Y", "2a", 0, 0, 0], ["Y", "2b", 0.5, 0, 0.2873], ["Mn", "2a", 0, 0, 0.6933], ["Co", "2b", 0.5, 0, 0.5566]], "relaxed_in": "r²SCAN", "starting_structure": "a calculated one from the Alexandria database"}, "values": {"anisotropy_constant_MJ_per_m3": 0.066, "anisotropy_energy_meV_per_magnetic_atom": 0.018, "easy_axis": "a", "hard_axis": "c", "direction_is_clear_of_the_k_point_error": true, "orbital_moments_μB": {"spins along a": {"Y1": -0.007, "Y2": -0.003, "Mn": 0.006, "Co": 0.058}, "spins along b": {"Y1": -0.01, "Y2": -0.007, "Mn": 0.014, "Co": 0.06}}}, "ground_state": {"method": "r²SCAN", "program": "dft", "energy_above_hull_meV_per_atom": 113, "magnetic_order": "antiferromagnetic"}, "notes_on_the_results": {"notes": ["Spin–orbit coupling is added to the collinear state by second variation. In r²SCAN the spin moments within atomic spheres are Y1 ±0.25, Y2 ±0.16, Mn ±3.42, Co ±1.35 μB. The magnetic atoms are taken to be those of Mn and Co.", "The easiest direction is a. Spins along b cost 0.0183 meV per magnetic atom more, and along c, the hardest, 0.0499. The barrier between the first two is K = 0.066 MJ/m³, to within about 0.015 from the k-points and how they are summed.", "In meV per magnetic atom, the energy along b less that along a is made of −0.024 from spin–orbit coupling in second variation with smearing, −0.001 from removing the smearing and +0.043 from the dipolar fields between the atoms (without a sample's shape). Half the change in each element's spin–orbit energy is Y +0.000, Mn −0.034, Co +0.010. That splits what two elements cause together equally between them, and would add up to the first part if second order were exact.", "Orbital moments are means over a site's atoms, projected on orthogonalised (Löwdin) atomic orbitals, in second variation, and positive where parallel to the atom's spin.", "The dipolar part is summed over the spin density of the run without spin–orbit coupling. It leaves out each atom's field on itself, taking an atom to be all the points that lie nearest to it. With touching spheres as the atoms, it would be +0.046 meV per magnetic atom, in place of +0.043.", "In its projected form, r²SCAN sees the spin density only along the direction that is being tested, so a tilt of the spins away from that direction has no exchange field.", "The finest k-mesh has 1,600 points. The directions' energies are summed on it by tetrahedra, which have no smearing but converge more slowly with the k-mesh. The density, the spin and orbital moments and the elements' shares have a Gaussian smearing of 0.1 eV. The PAW data and the cutoff, of 561 eV, are the defaults of the DFT code."]}, "run_times": {"this_property": ["r²SCAN single point (8 atoms, 200 k-points, spin-polarised): 66 s on 4 vCPUs (Intel Xeon).", "NumPy and SciPy, dipolar sum over the spin density: 5 s on 4 vCPUs (Intel Xeon).", "r²SCAN single point with force-theorem magnetic anisotropy, continued from the converged state (8 atoms, 200 k-points, 1,600-point k-mesh for the non-self-consistent bands, spin-polarised): 12 min on 4 vCPUs (Intel Xeon).", "Together these used 51 vCPU-minutes."]}}